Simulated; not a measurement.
{"formula": "Ca2InGa3Al4", "space_group": "P-4m2", "property": "plasma frequency and Fermi velocity", "method": {"name": "r²SCAN", "program": "The DFT code and BoltzTraP2 26.3.1", "known_error": "In our tests on 28 metals, its plasma frequencies missed the measured ones by 13% in the median and were mostly too high, most of all in the magnets Fe and FeSn, at 1.7 and 2.6 times the measured."}, "notes": ["BoltzTraP2 interpolated the bands from 1632 irreducible k-points. The sums over the Fermi surface are at 300 K, without spin–orbit coupling. The plasma frequency is Drude's, unscreened. All electrons are taken to have one mean free path λ, which isn't calculated. Correlations that make electrons heavier are left out."], "values": {"plasma_frequency_eV": 4.7, "rms_fermi_velocity_1e5_m_per_s": 8.56, "resistivity_times_mean_free_path_1e-16_ohm_m2": 21.3, "lowest_plasma_frequency_eV": 1.91, "highest_plasma_frequency_eV": 5.6, "resistivity_times_mean_free_path_along_best_axis_1e-16_ohm_m2": 15.5, "resistivity_times_mean_free_path_along_worst_axis_1e-16_ohm_m2": 85.0}, "structure": {"cell": {"a": 4.385, "c": 10.954}, "sites": [["Ca", "2g", 0, 0.5, 0.2549], ["In", "1a", 0, 0, 0], ["Ga", "1b", 0.5, 0.5, 0], ["Ga", "2g", 0, 0.5, 0.6315], ["Al", "1c", 0.5, 0.5, 0.5], ["Al", "1d", 0, 0, 0.5], ["Al", "2g", 0, 0.5, 0.8572]], "relaxed_in": "r²SCAN", "starting_structure": "a calculated one from the Alexandria database"}, "ground_state": {"method": "r²SCAN", "program": "dft", "energy_above_hull_meV_per_atom": 73, "magnetic_order": "none"}, "notes_on_the_results": {"notes": ["The plasma frequency is 5.60 eV in the ab plane and 1.91 along c, with a root mean square of 4.70. On their own k-mesh, these sums have 0.24 states per eV and atom at the Fermi level.", "The resistivity times λ is 15.5 × 10⁻¹⁶ Ω m² in the ab plane and 85.0 along c, with a harmonic mean of 21.3."]}, "run_times": {"this_property": ["r²SCAN single point with band energies (10 atoms, 256 k-points, bands at 50 k-points): 24 s on 4 vCPUs (Intel Xeon).", "r²SCAN single point with band energies, 8 runs (10 atoms, 256 k-points): from 9 s (bands at 252 k-points) to 47 s (bands at 1,632 k-points) on 16 vCPUs, summing to 2.7 min.", "BoltzTraP2, band interpolation and Boltzmann transport, 5 runs (10 atoms, 4 bands): from 4 s (252 irreducible k-points) to 19 s (1,632 irreducible k-points) on 4 vCPUs (AMD EPYC), summing to 43 s.", "Together these used 47 vCPU-minutes."]}}